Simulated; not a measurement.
{"formula": "ZrS2", "space_group": "P6_3mc", "property": "Seebeck coefficient against doping and temperature", "of": {"carriers": "holes"}, "method": {"name": "Boltzmann equation at a constant relaxation time, on HSE06's bands with spin–orbit coupling, as our own script fitted them to its levels and r²SCAN's", "program": "The DFT code and BoltzTraP2 26.3.1", "known_error": "In our only tests with gaps over 1 eV in r²SCAN, on three oxides and TiCoSb, whose gaps reach 2.2 eV, it fell short of all 14 measured coefficients, typically by a third. Our checks add no k-points between the lines that a note describes, so a value can occasionally be off by several times what they show, above all where many bands cross near an edge, as in a supercell."}, "notes": ["Each mass is that of one parabolic band with as many holes and the same conductivity or Seebeck coefficient.", "The values without an axis are for grains of all orientations side by side.", "While one sign of carrier conducts, the coefficient depends on how the relaxation time changes with energy, and not on its length. The second set of values has scattering in proportion to the density of states, which in doped crystals missed measurements by more, nearly always falling short, and sometimes had the wrong sign.", "Doping only moves the Fermi level in the static crystal's bands, which is crude at 10²¹ per cm³. Phonon drag and polarons are left out, and whether the crystal can be so doped or so heated isn't calculated.", "The remaining notes are on the crystal's structure and ground state.", "The gap in r²SCAN+rVV10 is typically 20 to 30% too narrow, by our tests."], "caution": "Some of these results are doubtful; see the notes after them.", "structure": {"cell": {"a": 3.677, "c": 11.854}, "sites": [["Zr", "2b", "1/3", "2/3", 0], ["S", "2a", 0, 0, 0.1216], ["S", "2b", "1/3", "2/3", 0.3785]], "relaxed_in": "r²SCAN+rVV10", "starting_structure": "a calculated one from the Open Quantum Materials Database"}, "values": {"net_doping_per_cm3": [1e+18, 1e+19, 1e+20, 1e+21], "seebeck_coefficient_microvolt_per_K": {"300 K": [587, 389, 191, 47], "600 K": [656, 458, 262, 95], "900 K": [706, 508, 311, 135]}, "seebeck_coefficient_with_scattering_by_density_of_states_microvolt_per_K": {"300 K": [586, 387, 186, 21], "600 K": [635, 436, 237, 53], "900 K": [668, 470, 271, 85]}, "seebeck_coefficient_by_axis_microvolt_per_K": {"a": {"300 K": [621, 422, 225, 72], "600 K": [705, 507, 310, 131], "900 K": [759, 561, 363, 174]}, "c": {"300 K": [578, 379, 180, null], "600 K": [635, 436, 238, null], "900 K": [672, 474, 276, null]}}, "conductivity_over_relaxation_time_1e18_per_ohm_m_s": {"300 K": [0.032, 0.32, 3.1, 30], "600 K": [0.031, 0.31, 3.0, 29], "900 K": [0.03, 0.3, 3.0, 28]}, "conductivity_over_relaxation_time_by_axis_1e18_per_ohm_m_s": {"a": {"300 K": [0.01, 0.11, 1.1, 20], "600 K": [0.014, 0.14, 1.5, 21], "900 K": [0.017, 0.17, 1.8, 23]}, "c": {"300 K": [0.074, 0.74, 7.2, null], "600 K": [0.064, 0.64, 6.2, 45], "900 K": [0.054, 0.54, 5.3, 40]}}, "undoped_seebeck_coefficient_microvolt_per_K": {"900 K": -138}, "undoped_seebeck_coefficient_with_scattering_by_density_of_states_microvolt_per_K": {"900 K": 358}, "undoped_seebeck_coefficient_by_axis_microvolt_per_K": {"a": {"900 K": -614}, "c": {"900 K": 1056}}, "undoped_conductivity_over_relaxation_time_1e18_per_ohm_m_s": {"900 K": 0.00042}, "undoped_conductivity_over_relaxation_time_by_axis_1e18_per_ohm_m_s": {"a": {"900 K": 0.00045}, "c": {"900 K": 0.00036}}, "undoped_carriers_of_each_sign_per_cm3": {"900 K": 6500000000000000.0}, "fermi_level_below_the_valence_band_top_eV": {"300 K": [-0.13, -0.07, 0.0, 0.18], "600 K": [-0.29, -0.17, -0.04, 0.17], "900 K": [-0.47, -0.29, -0.1, 0.15]}, "conductivity_mass_in_electron_masses": {"300 K": [0.89, 0.89, 0.9, 0.95], "600 K": [0.92, 0.92, 0.92, 0.97], "900 K": [0.95, 0.95, 0.95, 0.99]}, "seebeck_mass_in_electron_masses": {"300 K": [2.1, 2.1, 1.9, 1.6], "600 K": [1.8, 1.8, 1.7, 1.7], "900 K": [1.7, 1.7, 1.7, 1.8]}, "highest_power_factor_over_relaxation_time_1e10_W_per_m_K2_s": {"300 K": 12, "600 K": null, "900 K": 52}, "doping_at_that_power_factor_per_cm3": {"300 K": 1e+20, "600 K": null, "900 K": 1e+21}, "seebeck_coefficient_at_that_power_factor_microvolt_per_K": {"300 K": 168, "600 K": null, "900 K": 135}, "gap_of_these_bands_eV": 1.77}, "ground_state": {"method": "r²SCAN+rVV10", "program": "dft", "energy_above_hull_meV_per_atom": 0, "magnetic_order": "none"}, "notes_on_the_results": {"notes": ["The bands are r²SCAN's, corrected by a fit to HSE06's own levels at 53 k-points. Near the edges the fit misses a point that is left out of it by about 3 meV, on average.", "The bands have a gap of 1.77 eV, against a gap of 1.29 eV in r²SCAN with spin–orbit coupling.", "Within 0.3 eV of their top, the valence bands have maxima at Γ (one valley), at Γ (one valley, 0.11 eV lower), at A (one valley, in one spin–orbit branch, 0.18 eV lower), at Γ (one valley, 0.22 eV lower) and further off at other points. Valleys with a barrier of under 15 meV between them count as one. Where the coupling parts the spins, a valley that is named for a point may lie beside it. Where two bands cross, the interpolation can make the crossing look like a valley.", "The sums count the calculated bands' states within 1.2 eV of the band edges, with BoltzTraP2's limit on the Fermi function's argument (fd._FD_XMAX) set to 60. For the second set, our script finds the mean squared velocity at each energy in bins of 0.005 meV, on up to eight randomly shifted k-meshes.", "BoltzTraP2 interpolated the bands from 237 k-points that symmetry leaves distinct, and misses further points near the edges by about 1 meV. The crystal's lattice planes lie up to 11.9 Å apart, so each k-point near a band edge was put on a line of 16 across the zone, at right angles to those planes. As a check, the sums were repeated with lines of half as many, and with a Fourier series that is smoother from one line to the next, each time with other random shifts. That changes the given tables of Seebeck coefficients and conductivities by 5% or less, with a coefficient's size taken as at least 86 μV/K and at most 500. Any that it changes by over 5%, or doesn't give, is null, as is an axis's coefficient wherever its conductivity is. So is any mass or power factor that rests on one, or itself changes by over 10%, or whose best doping isn't settled.", "The undoped values hang on the gap, and the coefficient above all on the assumption that electrons and holes have the same relaxation time. At 900 K the two sets disagree even in its sign, so the bands alone don't settle it. At 900 K they hold only for a perfect crystal, since a real one's defects can outnumber so few carriers. At 300 and 600 K so few carriers cross the gap that they aren't given.", "The highest power factor is sought among the dopings of 10¹⁷ to 10²¹ per cm³ that give the coefficient the carriers' own sign, and leave the Fermi level within 0.5 eV of the gap. At 900 K it is still rising at one of those limits."]}, "run_times": {"this_property": ["r²SCAN single point, 2 runs (6 atoms): 6 s (72 k-points) and 8 s (400 k-points) on 4 vCPUs (AMD EPYC).", "r²SCAN single point with band energies, 3 runs (6 atoms, 72 k-points): from 6 s (bands at 24 k-points) to 9 s (bands at 64 k-points) on 4 vCPUs (AMD EPYC), summing to 22 s.", "r²SCAN+SOC single point with band energies, 2 runs (6 atoms, 72 k-points): 9 s (bands at 42 k-points) and 16 s (bands at 120 k-points) on 16 vCPUs (AMD EPYC).", "r²SCAN+SOC single point with band energies, 2 runs (6 atoms, 72 k-points): 11 s (bands at 10 k-points) and 12 s (bands at 14 k-points) on 4 vCPUs (AMD EPYC).", "Gaussian-process model of a hybrid's correction to the bands, 3 runs: 1 to 2 s each on 4 vCPUs (AMD EPYC), summing to 5 s.", "HSE06+SOC single point with band energies, 2 runs (6 atoms, 72 k-points, light settings): 1.8 min (bands at 17 k-points) and 2.1 min (bands at 22 k-points) on 16 vCPUs (AMD EPYC).", "r²SCAN+SOC single point with band energies (6 atoms, 72 k-points, bands at 121 k-points): 23 s on 16 vCPUs (Intel Xeon).", "BoltzTraP2, band interpolation and Boltzmann transport, 3 runs (6 atoms, 20 bands): from 35 s (137 irreducible k-points) to 46 s (237 irreducible k-points) on 4 vCPUs (AMD EPYC), summing to 2.1 min.", "BoltzTraP2, band interpolation and search for valleys (6 atoms, 20 bands, 122 irreducible k-points): 6 s on 4 vCPUs (AMD EPYC).", "Together these used 87 vCPU-minutes."]}}